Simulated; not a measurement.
{"formula": "HgZrSe2", "space_group": "R-3m", "property": "spin–orbit splittings at the band edges", "method": {"name": "r²SCAN with spin–orbit coupling", "program": "dft", "known_error": "In our tests on 11 semiconductors with no atom heavier than tellurium, r²SCAN's split-off energies were typically 5% under the measured ones (in Carrier and Wei, arXiv:cond-mat/0403409), while its gaps are usually too narrow, and its spin splittings have had only one test against measurement (Sakano et al., arXiv:1205.3005)."}, "notes": ["The bands, and so the gap, were made self-consistent with spin–orbit coupling, with no atom moved.", "The crystal has an inversion, which with time reversal keeps every level twofold, so no band's spins are split.", "Coordinates of k are in the reciprocal axes of the conventional cell."], "caution": "The crystal's structure or ground state is in some doubt; see the notes after the results.", "structure": {"cell": {"a": 3.749, "c": 26.48}, "sites": [["Hg", "3a", 0, 0, 0], ["Zr", "3b", 0, 0, 0.5], ["Se", "6c", 0, 0, 0.2268]], "relaxed_in": "r²SCAN+rVV10", "starting_structure": "a calculated one from the Alexandria database"}, "values": {"r²SCAN_gap_without_the_coupling_eV": 0.41, "r²SCAN_gap_with_the_coupling_eV": 0.33, "valence_top_at": "zone-boundary point k = (0, 0, 1.5)", "conduction_bottom_at": "zone-boundary point k = (0.5, 0, 0.5)", "valence_spin_splitting_meV": 0, "valence_spin_splitting_coefficient_α_eV_Å": 0, "conduction_spin_splitting_meV": 0, "conduction_spin_splitting_coefficient_α_eV_Å": 0}, "ground_state": {"method": "r²SCAN+rVV10", "program": "dft", "energy_above_hull_meV_per_atom": 42, "magnetic_order": "none"}, "notes_on_the_results": {"notes": ["Without the coupling, neither edge is a threefold level that lies clear of the other bands, so no split-off energy is given.", "The remaining notes are on the crystal's structure and ground state.", "The crystal's strongest bonds, judged by their lengths, formed layers before its relaxation, and now form a three-dimensional network.", "In r²SCAN+rVV10, a gap as narrow as this crystal's is often half the real one, or less."]}, "run_times": {"this_property": ["r²SCAN single point, 2 runs (4 atoms): 6 s (100 k-points) and 9 s (432 k-points) on 4 vCPUs (Intel Xeon).", "r²SCAN single point with band energies, 3 runs (4 atoms, 338 k-points): from 6 s (bands at 19 k-points) to 13 s (bands at 22 k-points) on 4 vCPUs, summing to 29 s.", "r²SCAN+SOC single point with band energies (4 atoms, 147 k-points, with a search for the band edges over many further k-points): 18 s on 16 vCPUs (Intel Xeon).", "Together these used 7.7 vCPU-minutes."]}}